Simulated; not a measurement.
{"formula": "AuGeSi", "space_group": "Pmm2", "property": "Bader charges", "method": {"name": "r²SCAN, with Bader's analysis of the density", "program": "our DFT code", "known_error": "In our tests on over 100 crystals, our DFT code's and VASP's mean charges of an element differed by 0.01 e in the median, and by about 0.3 e at most, in perchlorates, where our DFT code's match a calculation with all the electrons."}, "notes": ["Sites are numbered by element in the order of the structure's list, and are given only where an element's atoms differ by 0.05 e or more.", "A Bader charge is not an oxidation state: in a salt it's usually smaller, and in an alloy it also counts how the atoms share the space.", "Our own script averages the atoms' charges, and gives any maximum of the density on a bond between two like atoms of a non-metal or metalloid to those atoms.", "Electrons between the atoms, as in an electride, count as an atom's unless the density has a maximum there.", "The values leave out spin–orbit coupling."], "structure": {"cell": {"a": 3.94, "b": 3.904, "c": 8.822}, "sites": [["Au", "1a", 0, 0, 0], ["Au", "1c", 0.5, 0, 0.2099], ["Ge", "1a", 0, 0, 0.3785], ["Ge", "1b", 0, 0.5, 0.542], ["Si", "1c", 0.5, 0, 0.8495], ["Si", "1d", 0.5, 0.5, 0.6996]], "relaxed_in": "r²SCAN", "starting_structure": "a calculated one from the Alexandria database"}, "values": {"mean_charges_e": {"Au": -0.55, "Ge": 0.08, "Si": 0.47}, "charges_of_unlike_sites_e": {"Au1": -0.74, "Au2": -0.36, "Ge1": 0.34, "Ge2": -0.17, "Si1": 0.76, "Si2": 0.17}, "mean_basin_volumes_Å3": {"Au": 28.5, "Ge": 21.3, "Si": 18.0}}, "ground_state": {"method": "r²SCAN", "program": "our DFT code", "energy_above_hull_meV_per_atom": 84, "magnetic_order": "none"}, "run_times": {"this_property": ["Our DFT code, r²SCAN single point with Bader charges (6 atoms, 648 k-points): 47 s on 4 vCPUs (Intel Xeon)."]}}